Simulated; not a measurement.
{"formula": "LaPtCrO6", "space_group": "P-31c", "property": "Bader charges", "method": {"name": "r²SCAN, with Bader's analysis of the density", "program": "our DFT code", "known_error": "In our tests on over 100 crystals, our DFT code's and VASP's mean charges of an element differed by 0.01 e in the median, and by about 0.3 e at most, in perchlorates, where our DFT code's match a calculation with all the electrons."}, "notes": ["A Bader charge is not an oxidation state: in a salt it's usually smaller, and in an alloy it also counts how the atoms share the space.", "Our own script averages the atoms' charges, and gives any maximum of the density on a bond between two like atoms of a non-metal or metalloid to those atoms.", "The values leave out spin–orbit coupling.", "The remaining notes are on the crystal's structure and ground state.", "The ground state's two gaps alone don't show whether spin–orbit coupling has inverted the bands.", "With spin–orbit coupling a gap in r²SCAN is usually too narrow, unless the bands are inverted, so it needn't be nearer the real one than the gap without.", "r²SCAN can choose the wrong magnetic order, or give one to a crystal that really has none."], "caution": "The crystal's structure or ground state is in some doubt; see the notes after the results.", "structure": {"cell": {"a": 5.136, "c": 10.213}, "sites": [["La", "2b", 0, 0, 0], ["Pt", "2c", "1/3", "2/3", 0.25], ["Cr", "2d", "2/3", "1/3", 0.25], ["O", "12i", 0.0152, 0.3847, 0.6461]], "relaxed_in": "r²SCAN", "starting_structure": "a calculated one from the Open Quantum Materials Database"}, "values": {"mean_charges_e": {"La": 2.3, "Pt": 1.74, "Cr": 2.14, "O": -1.03}, "mean_basin_volumes_Å3": {"La": 19.2, "Pt": 12.2, "Cr": 6.4, "O": 13.1}}, "ground_state": {"method": "r²SCAN", "program": "our DFT code", "energy_above_hull_meV_per_atom": 104, "magnetic_order": "antiferromagnetic", "kind_of_order_is_decided_in_this_method": false}, "notes_on_the_results": {"notes": ["The remaining notes are on the crystal's structure and ground state.", "The magnetic order is undecided, since the lowest states are too close to rank with confidence.", "The gap depends on the order: in r²SCAN and on the same k-points, another state, with a net moment of 1.0 μB per formula unit, has a gap that is 0.22 eV narrower.", "Without a U, the gap in r²SCAN of a compound with moments on an open d shell can be several times too narrow."]}, "run_times": {"this_property": ["Our DFT code, r²SCAN single point with Bader charges (18 atoms, 256 k-points, spin-polarised): 33 s on 16 vCPUs (AMD EPYC)."]}}